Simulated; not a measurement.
{"formula": "Cu2GaSe2S", "space_group": "Cc", "property": "plasma frequency and Fermi velocity", "method": {"name": "r²SCAN", "program": "The DFT code and BoltzTraP2 26.3.1", "known_error": "In our tests on 28 metals, its plasma frequencies missed the measured ones by 13% in the median and were mostly too high, most of all in the magnets Fe and FeSn, at 1.7 and 2.6 times the measured."}, "notes": ["BoltzTraP2 interpolated the bands from 249 irreducible k-points. The sums over the Fermi surface are at 300 K, without spin–orbit coupling. The plasma frequency is Drude's, unscreened. All electrons are taken to have one mean free path λ, which isn't calculated. Correlations that make electrons heavier are left out."], "values": {"plasma_frequency_eV": 2.66, "rms_fermi_velocity_1e5_m_per_s": 3.43, "resistivity_times_mean_free_path_1e-16_ohm_m2": 25.7, "lowest_plasma_frequency_eV": 2.39, "highest_plasma_frequency_eV": 3.07, "resistivity_times_mean_free_path_along_best_axis_1e-16_ohm_m2": 19.2, "resistivity_times_mean_free_path_along_worst_axis_1e-16_ohm_m2": 31.7}, "structure": {"cell": {"a": 6.673, "b": 11.586, "c": 6.617, "beta": 108.75}, "sites": [["Cu", "4a", 0, 0.091, 0], ["Cu", "4a", 0.0303, 0.2489, 0.4824], ["Ga", "4a", 0.0191, 0.41, 0.0077], ["Se", "4a", 0.3854, 0.0872, 0.1186], ["Se", "4a", 0.3984, 0.4149, 0.1222], ["S", "4a", 0.388, 0.2499, 0.6233]], "relaxed_in": "r²SCAN", "starting_structure": "a calculated one from the Open Quantum Materials Database"}, "ground_state": {"method": "r²SCAN", "program": "dft", "energy_above_hull_meV_per_atom": 2, "magnetic_order": "none"}, "notes_on_the_results": {"notes": ["The plasma frequency is 3.07 eV at 9° from c, 2.45 at 9° from the normal to the bc plane and 2.39 along b, with a root mean square of 2.66. On their own k-mesh, these sums have 0.46 states per eV and atom at the Fermi level.", "The resistivity times λ is 19.2 × 10⁻¹⁶ Ω m² at 7° from c, 30.0 at 7° from the normal to the bc plane and 31.7 along b, with a harmonic mean of 25.7."]}, "run_times": {"this_property": ["r²SCAN single point with band energies, 3 runs (12 atoms, 192 k-points): from 22 s (bands at 94 k-points) to 47 s (bands at 320 k-points) on 16 vCPUs (AMD EPYC), summing to 1.9 min.", "BoltzTraP2, band interpolation and Boltzmann transport, 2 runs (12 atoms, 5 bands): 3 s (94 irreducible k-points) and 3 s (249 irreducible k-points) on 4 vCPUs (AMD EPYC).", "Together these used 31 vCPU-minutes."]}}